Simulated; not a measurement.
{"what": "The passage of one W atom through monolayer 1H-WSe₂ with a vacancy of one W and three of its Se neighbours (cut from the upper face).", "series": ["Metals through monolayer 1H-WSe₂ with a vacancy of one W and three of its Se neighbours (cut from the upper face) (the metal changes)", "W through openings in monolayer 1H-WSe₂ (the opening changes)"], "method": "Plane-wave PAW DFT in our DFT code, with a smooth cutoff about 450 eV, Gaussian smearing of 0.01 eV, a dipole correction and a search for lower electronic states at each minimum and top. Structures, and every value that names no other method, are from r²SCAN+rVV10 on Γ alone, at its own lattice constant. The values of HSE06+rVV10, rev-vdW-DF2, RPBE are single points at those structures, and not their own minima or saddles. HSE06's rVV10 has our DFT code's own fitted damping. RPBE has no dispersion. Each value under energies includes the change that r²SCAN+rVV10 gave on a Γ-centred 3×3 k-mesh. The periodic cell is neutral, with one guest, and the sheet free-standing, with no substrate, metal film or field. Energies are static, with no zero-point or thermal terms, and with collinear spin and no spin–orbit coupling.", "search": "The learned potential PET-MAD-S 1.6 proposed the structures: it dropped the atom on up to ten spots of each face (or of one, where they're alike) and put it at 16 random places in the sheet, all within 2.5 Å of the defect's middle, and relaxed 1 way through, of which 1 had its minima relaxed in DFT. The minima and tops given here were then relaxed in r²SCAN+rVV10, with every atom free and the cell fixed, the tops by a climbing elastic band. The atom was also dropped into the widest channel, and straight over the potential's best landing, in r²SCAN+rVV10 itself. The path is the lowest over all those hops, which may be joined through copies by symmetry. Hops that looked far lower than the highest weren't climbed. No path was tried on which the atom stays behind in place of one of the sheet's, so a lower route may exist. The landings and the path were chosen on the coarser k-mesh. In choosing the deepest minimum, one more within 0.15 eV of the lowest was also compared on the finer one.", "lab_check": "The barriers are unchecked, as we found no measured one for a metal's passage through a known opening. Against related measurements, mostly on supported sheets or bulk crystals, r²SCAN+rVV10 missed two of our marks. Taking a top under the free atom's energy plus 0.3 eV as passable, it gave 4 of 5 reported outcomes (3 of them inferred with DFT's help), but not the only one that was blocked, Au at bilayer silica. For K on graphene it gave a binding 46% (0.46 eV) stronger, and a height just over 7% lower, than those on graphite, against marks of 25% and 7%. It met our marks on 6 bond lengths in graphene's holes (1.2% off on average; 4 are EXAFS fits of N-doped carbon powders) and on adatoms' sites and magnetism (5 of 6 right, but not Co's site).", "known_errors": "The search can miss a lower path or minimum. A second one, with other random starts and twice the effort, moved 5 of 58 random cases' barriers by over 0.1 eV: one down by 0.4 eV (53%), and four up by 8 to 14%. Another learned potential led DFT to a barrier over 0.1 eV lower in 2 of 27 (by 4 to 5%), and to such a deeper minimum in 1 of 28 (by 7% of its binding). Cells about twice as large moved 10 barriers by 0.05 eV on average (1.5% of their mean, but 45% of the smallest), and their binding energies by up to 7%, though the cases that depend most on the k-mesh weren't among them. In 4 cases VASP, on the same structures, differed by up to 0.02 eV in the barrier (at most 8%) and up to 0.13 eV in the binding energy (29% of that one).", "definitions": "A minimum counts if the guest has pulled none of the sheet's atoms from its place and lies within 3.3 Å of the defect's axis, or else only where no other was found. A landing is the lowest such one that an atom dropped from that side relaxed into, which can lie within the sheet, or at which the proposed paths stopped at over 2.2 Å from the middle on that side, if the way from there has the same top. A barrier is the path's top over that landing, so it leaves out the energy to get away again afterwards. The binding energy is the free atom's and the empty sheet's, less that of the deepest minimum that counts, which needn't lie on the path. A height is over the sheet's middle plane, as that lies about the atom. The solid metal is bcc W.", "empty_sheet": {"cell": "W26Se51", "unstrained_lattice_constant_A": 3.299, "faces_are_alike": false, "widest_straight_channel_radius_to_the_nuclei_A": 1.76, "cell_moment_muB": {"r²SCAN+rVV10": 0.0, "HSE06+rVV10": 0.0, "rev-vdW-DF2": 0.0, "RPBE": 0.0}, "highest_filled_and_lowest_empty_level_from_the_upper_vacuum_eV": {"r²SCAN+rVV10": [-5.17, -4.31], "HSE06+rVV10": [-5.39, -4.2]}, "about": "This is the lowest form that was found from starts near the plain cut. One whose atoms have hopped to other sites could be lower.", "largest_move_as_the_opening_relaxed_A": 2.64, "rebuilt": "Its lowest form that was found, which is used here, has moved one Se from a height of -1.7 to 0.9 Å."}, "free_atom_moment_muB": {"r²SCAN+rVV10": 6.0, "HSE06+rVV10": 6.0, "rev-vdW-DF2": 6.0, "RPBE": 6.0}, "outcome": "A trap lies on the path, out of which the atom has to climb about 1.4 eV in r²SCAN+rVV10, more than the barrier from above. On the way from below the atom meets a trap, out of which it has to climb about 0.5 eV in r²SCAN+rVV10, more than the barrier from that side. In r²SCAN+rVV10 the opening holds the atom 7.5 eV more tightly than the perfect sheet does, so getting away costs more than passing.", "energies": {"barrier_from_above_eV": {"r²SCAN+rVV10": 0.89, "HSE06+rVV10": 1.02, "rev-vdW-DF2": 0.78, "RPBE": 0.75}, "barrier_from_below_eV": {"r²SCAN+rVV10": 0.11, "HSE06+rVV10": 0.19, "rev-vdW-DF2": 0.1, "RPBE": 0.07}, "binding_energy_eV": {"r²SCAN+rVV10": 8.65, "HSE06+rVV10": 8.8, "rev-vdW-DF2": 9.19, "RPBE": 8.25}, "top_over_the_free_atom_eV": {"r²SCAN+rVV10": -7.23, "HSE06+rVV10": -7.35, "rev-vdW-DF2": -7.73, "RPBE": -6.68}, "top_over_the_deepest_minimum_eV": {"r²SCAN+rVV10": 1.41, "HSE06+rVV10": 1.45, "rev-vdW-DF2": 1.47, "RPBE": 1.57}, "deepest_minimum_over_the_solid_metal_eV": {"r²SCAN+rVV10": -0.29}, "top_over_the_solid_metal_eV": {"r²SCAN+rVV10": 1.12}, "deepest_minimum_over_an_adatom_on_the_perfect_sheet_eV": {"r²SCAN+rVV10": -7.47, "HSE06+rVV10": -7.63, "rev-vdW-DF2": -7.87, "RPBE": -7.67}, "top_over_an_adatom_on_the_perfect_sheet_eV": {"r²SCAN+rVV10": -6.05, "HSE06+rVV10": -6.18, "rev-vdW-DF2": -6.41, "RPBE": -6.1}}, "agreement": {"barrier_from_above": "The 4 functionals span 0.27 eV (30% of r²SCAN+rVV10's value), and agree on the sign.", "binding_energy": "The 4 functionals span 0.94 eV (11% of r²SCAN+rVV10's value), and agree on the sign.", "top_over_the_free_atom": "The 4 functionals span 1.05 eV (15% of r²SCAN+rVV10's value), and agree on the sign."}, "landing_from_above": {"height_A": 0.19, "nearest_neighbours_A": {"Se": [2.49, 2.49, 2.53, 2.59], "W": [2.64, 2.64, 3.38, 3.38]}, "guest_hirshfeld_moment_muB": 0.0, "guest_bader_charge_e": 0.83, "largest_move_of_a_sheet_atom_A": 0.46, "cell_moment_muB": {"r²SCAN+rVV10": 0.0, "HSE06+rVV10": 0.0, "rev-vdW-DF2": 0.0, "RPBE": 0.0}, "highest_filled_and_lowest_empty_level_from_the_upper_vacuum_eV": {"r²SCAN+rVV10": [-5.12, -4.56], "HSE06+rVV10": [-5.37, -4.42]}}, "landing_from_below": {"height_A": -0.72, "nearest_neighbours_A": {"Se": [2.5, 2.5, 2.56, 2.68], "W": [2.58, 2.71, 3.22]}, "guest_hirshfeld_moment_muB": 0.0, "guest_bader_charge_e": 0.78, "largest_move_of_a_sheet_atom_A": 0.85, "cell_moment_muB": {"r²SCAN+rVV10": 0.0, "HSE06+rVV10": 0.0, "rev-vdW-DF2": 0.0, "RPBE": 0.0}, "highest_filled_and_lowest_empty_level_from_the_upper_vacuum_eV": {"r²SCAN+rVV10": [-5.23, -4.48], "HSE06+rVV10": [-5.45, -4.35]}}, "deepest_minimum": {"height_A": -0.18, "nearest_neighbours_A": {"Se": [2.47, 2.47, 2.48], "W": [3.02, 3.02, 3.16, 3.16, 3.17, 3.17]}, "guest_hirshfeld_moment_muB": 0.0, "guest_bader_charge_e": 0.74, "largest_move_of_a_sheet_atom_A": 0.8, "cell_moment_muB": {"r²SCAN+rVV10": 0.0, "HSE06+rVV10": 0.0, "rev-vdW-DF2": 0.0, "RPBE": 0.0}, "highest_filled_and_lowest_empty_level_from_the_upper_vacuum_eV": {"r²SCAN+rVV10": [-5.38, -4.52], "HSE06+rVV10": [-5.61, -4.4]}}, "top_of_the_path": {"height_A": -0.52, "nearest_neighbours_A": {"Se": [2.4, 2.5, 2.54], "W": [2.57, 2.85, 2.98]}, "guest_hirshfeld_moment_muB": 0.24, "guest_bader_charge_e": 0.72, "largest_move_of_a_sheet_atom_A": 0.9, "cell_moment_muB": {"r²SCAN+rVV10": 0.0, "HSE06+rVV10": 0.0, "rev-vdW-DF2": 0.0, "RPBE": 0.0}, "highest_filled_and_lowest_empty_level_from_the_upper_vacuum_eV": {"r²SCAN+rVV10": [-5.15, -4.89], "HSE06+rVV10": [-5.38, -4.8]}, "energy_of_bending_the_sheet_alone_eV": 2.11}, "path": {"about": "From above to below, in r²SCAN+rVV10, without the finer mesh. Energies count from the landing from above, and the images' include the smearing's entropy.", "steps": [{"minimum_eV": 0.0, "height_A": 0.19, "nearest_neighbours_A": {"Se": [2.49, 2.49, 2.53, 2.59], "W": [2.64, 2.64, 3.38, 3.38]}}, {"hop": "climbed", "top_eV": 0.88, "images_height_A": [0.19, 0.01, -0.18, -0.52, -0.72], "images_eV": [0.0, -0.02, -0.5, 0.9, 0.74], "images_cell_moment_muB": [0, 0, 0, 0, 0], "its_dips_relaxed": [{"minimum_eV": -0.5, "height_A": -0.18, "nearest_neighbours_A": {"Se": [2.47, 2.47, 2.48], "W": [3.02, 3.02, 3.16, 3.16, 3.16, 3.16]}}]}, {"minimum_eV": 0.74, "height_A": -0.72, "nearest_neighbours_A": {"Se": [2.5, 2.5, 2.56, 2.68], "W": [2.58, 2.71, 3.22]}}], "crosses_this_far_from_the_axis_A": 0.4}, "structures": {"about": "Cartesian positions in Å, from r²SCAN+rVV10, of the guest and of 24 of the sheet's atoms about its way.", "cell": [[14.846, 8.572, 0.0], [-14.846, 8.572, 0.0], [0.0, 0.0, 17.0]], "empty": ["W 3.30 0.01 -0.01", "Se 4.90 -0.91 1.67", "Se 4.91 -0.97 -1.68", "Se -3.05 1.76 1.53", "Se -3.29 1.90 -1.81", "Se 1.18 -0.68 0.91", "W -1.62 2.91 -0.21", "Se 0.07 1.68 -1.38", "Se -1.61 4.69 1.58", "Se -1.66 4.81 -1.79", "W 1.68 2.93 -0.11", "Se 3.20 1.92 1.63", "Se 3.30 1.84 -1.72", "Se 1.62 4.75 1.62", "Se 1.69 4.78 -1.76", "W -1.69 -2.92 -0.11", "Se -0.06 -3.73 1.63", "Se 0.05 -3.77 -1.72", "W 1.64 -2.86 -0.01", "Se 3.24 -3.79 1.67", "Se 3.29 -3.77 -1.68", "Se -3.30 -3.78 1.62", "W -3.34 -0.05 -0.21", "Se -1.42 -0.90 -1.38"], "landing_from_above": ["W -0.80 0.46 0.09", "W 3.29 0.05 0.03", "Se 4.88 -0.89 1.71", "Se 4.89 -0.96 -1.64", "Se -2.67 1.54 1.53", "Se -3.26 1.88 -1.76", "Se 1.21 -0.70 1.08", "W -1.49 2.99 -0.22", "Se 0.06 1.82 -1.82", "Se -1.59 4.71 1.58", "Se -1.65 4.86 -1.86", "W 1.58 2.85 -0.12", "Se 3.16 1.96 1.65", "Se 3.26 1.85 -1.71", "Se 1.58 4.71 1.58", "Se 1.68 4.76 -1.75", "W -1.68 -2.80 -0.13", "Se -0.11 -3.72 1.65", "Se 0.03 -3.75 -1.71", "W 1.60 -2.87 0.03", "Se 3.22 -3.78 1.71", "Se 3.28 -3.76 -1.64", "Se -3.29 -3.73 1.58", "W -3.34 -0.20 -0.22", "Se -1.55 -0.96 -1.82"], "landing_from_below": ["W 0.95 0.34 -0.64", "W 3.36 -0.19 0.11", "Se 4.99 -0.99 1.83", "Se 4.95 -1.02 -1.62", "Se -3.04 1.81 1.51", "Se -3.31 1.94 -1.81", "Se 1.36 -0.75 1.56", "W -1.56 2.88 -0.26", "Se -0.05 2.11 -2.10", "Se -1.57 4.66 1.54", "Se -1.70 4.83 -1.80", "W 1.48 2.96 -0.21", "Se 3.11 1.91 1.55", "Se 3.05 1.60 -1.73", "Se 1.57 4.72 1.57", "Se 1.67 4.83 -1.84", "W -1.64 -2.92 -0.11", "Se -0.04 -3.71 1.64", "Se 0.10 -3.74 -1.71", "W 1.65 -2.73 0.02", "Se 3.22 -3.78 1.69", "Se 3.30 -3.72 -1.62", "Se -3.29 -3.77 1.60", "W -3.27 0.01 -0.20", "Se -1.25 -0.82 -1.26"], "deepest_minimum": ["W -0.07 0.04 -0.19", "W 3.08 -0.03 0.02", "Se 4.82 -0.89 1.67", "Se 4.80 -0.94 -1.63", "Se -3.01 1.74 1.54", "Se -3.24 1.87 -1.78", "Se 1.32 -0.76 1.69", "W -1.48 2.71 -0.18", "Se 0.10 1.78 -1.94", "Se -1.58 4.60 1.54", "Se -1.64 4.70 -1.76", "W 1.52 2.77 -0.13", "Se 3.17 1.90 1.60", "Se 3.25 1.83 -1.69", "Se 1.59 4.66 1.57", "Se 1.67 4.71 -1.74", "W -1.64 -2.71 -0.13", "Se -0.06 -3.70 1.60", "Se 0.04 -3.73 -1.69", "W 1.56 -2.65 0.02", "Se 3.18 -3.73 1.67", "Se 3.21 -3.69 -1.63", "Se -3.24 -3.71 1.58", "W -3.09 -0.08 -0.18", "Se -1.49 -0.97 -1.94"], "top_of_the_path": ["W 0.63 -0.01 -0.37", "W 3.17 0.04 -0.01", "Se 4.90 -0.91 1.67", "Se 4.85 -0.93 -1.65", "Se -3.04 1.78 1.50", "Se -3.25 1.91 -1.81", "Se 1.42 -0.75 1.78", "W -1.49 2.77 -0.23", "Se 0.12 1.83 -1.99", "Se -1.57 4.60 1.52", "Se -1.64 4.74 -1.79", "W 1.56 2.81 -0.14", "Se 3.22 1.96 1.60", "Se 3.31 1.91 -1.70", "Se 1.60 4.67 1.57", "Se 1.69 4.75 -1.76", "W -1.68 -2.95 -0.09", "Se -0.08 -3.75 1.67", "Se 0.03 -3.77 -1.70", "W 1.49 -2.69 0.05", "Se 3.21 -3.73 1.66", "Se 3.18 -3.68 -1.60", "Se -3.31 -3.79 1.63", "W -3.29 -0.03 -0.22", "Se -1.43 -0.97 -1.50"]}, "run_times": ["relaxation with r²SCAN+rVV10 in our DFT code (3 atoms): 8 s on 8 vCPUs (AMD EPYC).", "starting structures, relaxed by the learned potential PET-MAD-S 1.6 (77 atoms): 71 s on 4 vCPUs (AMD EPYC).", "r²SCAN+rVV10 relaxations in our DFT code, with searches for lower electronic states, 37 runs (77 to 78 atoms): 154 to 1,661 s each on 16 vCPUs (AMD EPYC, Intel Xeon).", "a search for resting places and paths, by the learned potential PET-MAD-S 1.6 (78 atoms): 194 s on 8 vCPUs (Intel Xeon).", "r²SCAN+rVV10 climbing elastic band in our DFT code, with a search for lower electronic states at its top, 4 runs (78 atoms): 757 to 2,961 s each on 16 vCPUs (AMD EPYC).", "single points in our DFT code, with searches for lower electronic states, by r²SCAN+rVV10, rev-vdW-DF2, RPBE, 7 runs (1 to 78 atoms): 36 to 1,490 s each on 16 vCPUs (AMD EPYC, AMD EPYC 9755).", "HSE06+rVV10 single point in our DFT code, started from r²SCAN+rVV10's, with searches for lower electronic states, 6 runs (1 to 78 atoms): 16 to 80 s each on one H200.", "single points in our DFT code, with searches for lower electronic states, by r²SCAN+rVV10 (77 atoms): 570 s on 16 vCPUs (AMD EPYC).", "r²SCAN+rVV10 relaxation of the solid metal in our DFT code (1 atoms): 9 s on 8 vCPUs (AMD EPYC)."]}